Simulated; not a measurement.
{"formula": "Ba2Hg(BO3)2", "space_group": "C2/m", "property": "refractive index and optical absorption", "method": {"name": "r²SCAN by independent particles, moved to HSE06's gap, without excitons, local fields, phonons or spin–orbit coupling", "program": "dft", "known_error": "In our tests on 54 crystals with direct gaps over 1.2 eV, it missed the refractive index measured below the gap by 3% on average, while Abbe numbers were about a quarter too high, and absorption near the edge was often only half the measured."}, "notes": ["If p, d or f levels of Hg form a band edge, spin–orbit coupling mixes them, which can brighten a weak or forbidden transition, though not one that parity forbids, and can shrink the spread between polarisations.", "The onsets share the error of HSE06's gap. In our tests on 150 semiconductors to which it gave 1 to 4 eV, HSE06 missed the measured gap by 0.3 eV on average, and was up to about 1 eV too narrow in ionic ones.", "The remaining notes are on the crystal's structure and ground state.", "The gap in r²SCAN is typically 20 to 30% too narrow, by our tests."], "values": {"refractive_index_at_long_wavelengths": 1.86, "electronic_permittivity": 3.46, "refractive_index_at_589_nm": 1.9, "refractive_index_at_589_nm_by_polarisation": {"along a": 1.86, "perpendicular to the ab plane": 1.88, "along b": 1.94}, "birefringence_at_long_wavelengths": 0.06, "birefringence_at_589_nm": 0.075, "abbe_number": 34, "onset_of_direct_absorption_at_1_per_μm_eV": 3.95, "onset_above_band_gap_eV": 1.0, "onset_of_direct_absorption_at_10_per_μm_eV": 4.93, "direct_absorption_at_589_nm_per_μm": 0, "efficiency_of_an_ideal_solar_cell_0.5_μm_thick_by_direct_absorption_percent": 0.3}, "structure": {"cell": {"a": 10.087, "b": 5.295, "c": 6.618, "beta": 117.27}, "sites": [["Ba", "4i", 0.2037, 0, 0.6952], ["Hg", "2a", 0, 0, 0], ["B", "4i", 0.4596, 0, 0.2443], ["O", "4i", 0.3089, 0, 0.1626], ["O", "8j", 0.0413, 0.2753, 0.2892]], "relaxed_in": "r²SCAN", "starting_structure": "a calculated one from the Open Quantum Materials Database"}, "ground_state": {"method": "r²SCAN", "program": "dft", "energy_above_hull_meV_per_atom": 18, "magnetic_order": "none"}, "notes_on_the_results": {"notes": ["Every transition is moved up by 1.03 eV, which makes the least direct gap 2.95 eV, as in HSE06. That is also its band gap.", "The transition across r²SCAN's least direct gap, at Γ, is forbidden or nearly so: its Kane energy 2|p|²/m is under 0.01 eV. The first transition at that point whose mean Kane energy is 1 eV or more lies 1.18 eV higher.", "Direct absorption that is under 1 per μm, but can still matter in a thick piece, begins at the least direct gap of 2.95 eV.", "Some polarisation reaches 1 per μm at 3.88 eV, and at 4.62 eV all of them do, a spread of 0.74 eV. The first polarisation lies along b and the last along c, 90° apart.", "Up to 10 eV, the mean ε₂, smoothed by 0.1 eV, has a peak of 1.6 at 6.2 eV.", "Sunlight (AM1.5G) offers 2.2 mA/cm² above the band gap of 2.95 eV, of which a film 500 nm thick on a mirror, with no reflection at its front, absorbs 0.1. With only the radiative loss of a perfect absorber with that gap, a film's efficiency would be 0.3%."]}, "run_times": {"this_property": ["HSE06 single point with band energies (11 atoms, 60 k-points, bands at 3 k-points): 32 s on 16 vCPUs (Intel Xeon).", "r²SCAN single point with independent-particle optics (11 atoms, 120 k-points, 60-point k-mesh for the optics, 85 bands, k·p interpolation between the k-points): 39 s on 4 vCPUs (Intel Xeon).", "r²SCAN single point with independent-particle optics (11 atoms, 120 k-points, 1 k-point for the optics, 27 empty bands): 16 s on 4 vCPUs (Intel Xeon).", "Together these used 12 vCPU-minutes."]}}